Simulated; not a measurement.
{"formula": "C10H8O4N6", "space_group": "P-1", "property": "refractive index and optical absorption", "method": {"name": "r²SCAN+rVV10 by independent particles, moved to HSE06's gap, without excitons, local fields, phonons or spin–orbit coupling", "program": "dft", "known_error": "In our tests on three crystals of molecules or rare-gas atoms the refractive index was 6 to 9% too high, partly because their relaxed cells are denser than the measured ones."}, "notes": ["Local fields, which are strong in a molecule or a molecular ion, would lower the index most along its bonds, and can halve the birefringence, though they hardly changed a carbonate's.", "The onsets rest on HSE06's gap, which is too narrow in such crystals, and leave out excitons, which lower a real edge and so take back much of that error, or reverse it. In our two tests, that gap lay 0.3 and 0.4 eV above the measured edge of absorption.", "Coordinates of k are in the reciprocal axes of the conventional cell.", "The remaining notes are on the crystal's structure and ground state.", "In a crystal of molecules, the gap in r²SCAN+rVV10 was typically 35 to 45% narrower than by G₀W₀ in our tests."], "values": {"refractive_index_at_long_wavelengths": 1.83, "electronic_permittivity": 3.34, "refractive_index_at_589_nm": 1.9, "refractive_index_at_589_nm_by_polarisation": {"at 52° from b": 1.57, "at 23° from c": 1.81, "at 39° from b": 2.27}, "birefringence_at_long_wavelengths": 0.578, "birefringence_at_589_nm": 0.703, "abbe_number": 14, "onset_of_direct_absorption_at_1_per_μm_eV": 3.71, "onset_above_band_gap_eV": 0.0, "onset_of_direct_absorption_at_10_per_μm_eV": 3.75, "direct_absorption_at_589_nm_per_μm": 0, "efficiency_of_an_ideal_solar_cell_0.5_μm_thick_by_direct_absorption_percent": 0.5}, "structure": {"cell": {"a": 5.352, "b": 5.467, "c": 10.422, "alpha": 101.57, "beta": 105.33, "gamma": 97.38}, "sites": [["C", "2i", 0.0773, 0.3599, 0.0977], ["C", "2i", 0.1131, 0.4894, 0.895], ["C", "2i", 0.1097, 0.3446, 0.6657], ["C", "2i", 0.1892, 0.3504, 0.9906], ["C", "2i", 0.2707, 0.3767, 0.5717], ["H", "2i", 0.1733, 0.2492, 0.4712], ["H", "2i", 0.2956, 0.5741, 0.5636], ["H", "2i", 0.3376, 0.2367, 0.9808], ["H", "2i", 0.4664, 0.3365, 0.6136], ["O", "2i", 0.1051, 0.7862, 0.3618], ["O", "2i", 0.2405, 0.4913, 0.7957], ["N", "2i", 0.1422, 0.2268, 0.2003], ["N", "2i", 0.3145, 0.0994, 0.1971], ["N", "2i", 0.4685, 0.9751, 0.206]], "relaxed_in": "r²SCAN+rVV10", "starting_structure": "a measured one from the Crystallography Open Database"}, "ground_state": {"method": "r²SCAN+rVV10", "program": "dft", "energy_above_hull_meV_per_atom": 372, "magnetic_order": "none"}, "notes_on_the_results": {"notes": ["Every transition is moved up by 0.73 eV, which makes the least direct gap 3.71 eV, as in HSE06. That is also its band gap.", "The transition across r²SCAN+rVV10's least direct gap, at the zone-boundary point k = (0.5, 0, −0.5), is allowed: its Kane energy 2|p|²/m is 1.41 eV, as a mean over polarisations.", "Some polarisation reaches 1 per μm at 3.71 eV, and at 5.24 eV all of them do, a spread of 1.52 eV. The first polarisation lies at 40° from b and the last at 59° from b, 83° apart. In between, the strongest absorption falls back to 0.87 per μm, at 4.62 eV.", "Up to 11 eV, the mean ε₂, smoothed by 0.1 eV, has 6 peaks, of which the lowest in energy and the most prominent are 5.4 at 4.1 eV, 2.4 at 4.8 eV, 2.1 at 6.0 eV and 5.1 at 7.0 eV."]}, "run_times": {"this_property": ["HSE06 single point with band energies (28 atoms, 50 k-points, bands at 6 k-points): 26 s on 16 vCPUs (AMD EPYC).", "r²SCAN+rVV10 single point with independent-particle optics (28 atoms, 80 k-points, 120 bands, k·p interpolation between the k-points): 25 s on 16 vCPUs (AMD EPYC).", "r²SCAN+rVV10 single point with independent-particle optics (28 atoms, 80 k-points, 1 k-point for the optics, 40 empty bands): 22 s on 16 vCPUs (AMD EPYC).", "Together these used 19 vCPU-minutes."]}}